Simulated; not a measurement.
{"material": "GaN with Gd on 33.3% of the cation sites, as a (0001) film at 0% biaxial strain", "series": ["GaN with 16 X on cation sites, in a cell of 48 formula units, as a film at 0% strain: the element X changes", "GaN with n Gd on cation sites, in a cell of 48 formula units, as a film at 0% strain: the number n changes", "GaN with 16 Gd on cation sites, in a cell of 48 formula units, as a film: the strain changes"], "method": "Plane-wave PAW DFT in our DFT code, with static nuclei, in a neutral periodic cell of 48 formula units, Ga32Gd16N48. Structures were searched with the learned potential PET-MAD, which also proposed the steps, and relaxed on r²SCAN+rVV10's forces at the k-point (¼, ¼, ¼). Values in r²SCAN, PBEsol and LDA are each relaxed again in that functional, on its own lattice, and HSE06's are single points on the r²SCAN+rVV10 structures. Energies, gaps and charges are taken on four k-points that include Γ, after a search for lower electronic states, which also tries spin in the main method, and in the others if the gap is narrow. A gap is between the last filled and the first empty level there, a defect's included. The smooth cutoff is centred at 570 eV, or 510 eV in HSE06. The film is a bulk cell with no surfaces, whose plane is held at this strain from the same composition's stress-free wurtzite phase (positive is tensile). Its height is free. The cations are in one fixed quasi-random arrangement. The 4f shell of Gd is held in the core. Coordinations are Hoppe's effective ones, with their weighted bond lengths. The layered structure is the wurtzite's own cell, relaxed with each column's mean buckling held at zero, so it needn't be a minimum. Two cells' levels are lined up by the mean electrostatic potential at their N atoms. There is no vibrational, surface or interface energy.", "known_errors": ["The checks against measurements give mean differences, for r²SCAN+rVV10 unless another method is named. Our marks were set beforehand. A value's is in brackets, and changes between compositions or stresses have to be within 50% of their size, with 80% going the right way.", "The lattice constant a, against AlScN and GaScN films: 0.8% off on 13 values (mark 1%); the changes are 31% off; 9 of 9 go the right way. This met our marks.", "The ratio c/a, against AlScN, AlBN, GaScN and ZnMgO films: 0.9% off on 20 values (mark 1.5%); the changes are 33% off; 12 of 12 go the right way. This met our marks.", "The HSE06 gap, against AlScN, AlBN, AlYN and ZnMgO films: 12% off on 13 values (mark 10%); the changes are 39% off; 7 of 8 go the right way. This missed our marks.", "The dopant's share past which rock salt is lower than wurtzite, against where it first appears in films: 33% off on 4 values (mark 25%). This missed our marks. It's 49% against 35 to 40% in AlScN, 37% against 58% in ZnMgO, and 19% against 30% in AlCrN.", "Other dopants weren't checked, nor the effects of vacancies or strain.", "VASP's r²SCAN+rVV10 differs by 1% on 7 energies (of 339 meV per formula unit on average).", "In undoped crystals, on 33 energies (of 350 meV per formula unit on average), the differences from the RPA are 3% for r²SCAN+rVV10, 5% for r²SCAN, 9% for PBEsol, 6% for LDA and 4% for HSE06.", "A doped cell's stress-free phases are searched twice, the second time harder. So a lower form may remain.", "Another quasi-random arrangement of the dopants changed 36 energies between phases by 5% on average, and 27 meV per formula unit at most."], "energy_over_the_wurtzite_phase_meV_per_formula_unit": {"layered hexagonal (held flat)": {"r²SCAN+rVV10": 354.1, "r²SCAN": 344.4, "PBEsol": 330.9, "LDA": 349.9, "HSE06": 353.1, "methods_agree_on_the_sign": "yes"}}, "lowest_of_these": {"r²SCAN+rVV10": "wurtzite", "r²SCAN": "wurtzite", "PBEsol": "wurtzite", "LDA": "wurtzite", "HSE06": "wurtzite"}, "changes": {"from": "GaN with Gd on 33.3% of the cation sites, stress-free", "the layered hexagonal (held flat) phase's energy over the wurtzite phase's, in meV per formula unit": {"r²SCAN+rVV10": 76.3, "r²SCAN": 63.9, "PBEsol": 78.5, "LDA": 87.1, "HSE06": 75.0, "methods_agree_on_the_sign": "yes"}, "the wurtzite phase's gap, in eV": {"r²SCAN+rVV10": 0.0, "r²SCAN": 0.0, "PBEsol": 0.0, "LDA": 0.0, "HSE06": 0.0, "methods_agree_on_the_sign": "too close to tell"}, "the wurtzite phase's last filled and first empty levels, in eV": {"HSE06": [0.0, 0.0]}}, "phases": {"wurtzite": {"search": "PET-MAD relaxed 17 starts, of which 17 kept this phase, and r²SCAN+rVV10 refined 1.", "r²SCAN+rVV10": {"a_A": 3.404, "c_A": 5.354, "c_over_a": 1.573, "mean_u": 0.3872, "least_and_most_buckling_of_a_column_A": [0.32, 0.77], "volume_per_cation_site_A3": 26.87, "by_element": {"Ga": {"coordination": 3.9, "bond_A": 1.975, "bader_charge_e": 1.61}, "Gd": {"coordination": 4.0, "bond_A": 2.262, "bader_charge_e": 1.88}, "N": {"coordination": 3.5, "bond_A": 2.022, "bader_charge_e": -1.7}}, "mean_stress_in_the_plane_GPa": 0.0}, "r²SCAN": {"a_A": 3.413, "c_A": 5.37}, "PBEsol": {"a_A": 3.405, "c_A": 5.346}, "LDA": {"a_A": 3.373, "c_A": 5.298}, "gap_eV": {"r²SCAN+rVV10": 2.09, "r²SCAN": 2.1, "PBEsol": 1.67, "LDA": 1.82, "HSE06": 2.9}}, "layered hexagonal (held flat)": {"r²SCAN+rVV10": {"a_A": 3.404, "c_A": 5.328, "c_over_a": 1.565, "mean_u": 0.5, "least_and_most_buckling_of_a_column_A": [0.0, 0.0], "volume_per_cation_site_A3": 26.74, "by_element": {"Ga": {"coordination": 3.3, "bond_A": 1.894, "bader_charge_e": 1.61}, "Gd": {"coordination": 4.1, "bond_A": 2.239, "bader_charge_e": 1.88}, "N": {"coordination": 2.8, "bond_A": 1.935, "bader_charge_e": -1.7}}, "mean_stress_in_the_plane_GPa": -11.2}, "r²SCAN": {"a_A": 3.413, "c_A": 5.399}, "PBEsol": {"a_A": 3.405, "c_A": 5.296}, "LDA": {"a_A": 3.373, "c_A": 5.23}, "gap_eV": {"r²SCAN+rVV10": 1.61, "r²SCAN": 1.58, "PBEsol": 1.21, "LDA": 1.36, "HSE06": 2.42}, "last_filled_and_first_empty_levels'_shifts_from_the_wurtzite_phase_eV": {"HSE06": [0.5, 0.02]}}}, "r²SCAN+rVV10_structure_of_the_wurtzite_phase": {"cell_A": [[10.213, 0.0, 0.0], [0.0, 11.793, 0.0], [0.0, 0.0, 10.709]], "fractional_positions": {"Ga": "0.9989 0.0167 0.9957; 0.1682 0.2408 0.9990; 0.9975 0.1565 0.2476; 0.9921 0.0122 0.5033; 0.1450 0.2574 0.5015; 0.9916 0.1720 0.7501; 0.1615 0.4125 0.7519; 0.9906 0.6729 0.2646; 0.1540 0.9289 0.2622; 0.9864 0.4945 0.5152; 0.9911 0.6710 0.7434; 0.1561 0.9213 0.7508; 0.3329 0.1692 0.2658; 0.5103 0.4042 0.2619; 0.5175 0.2482 0.4957; 0.3367 0.4945 0.0120; 0.5012 0.7445 0.9948; 0.5206 0.9212 0.2609; 0.5186 0.7496 0.5066; 0.5093 0.9084 0.7421; 0.8305 0.2448 0.9922; 0.6755 0.1575 0.2634; 0.6810 0.9951 0.5031; 0.8328 0.2480 0.5066; 0.6766 0.1613 0.7407; 0.8294 0.4118 0.7466; 0.6523 0.4979 0.9956; 0.8433 0.9217 0.2614; 0.6824 0.5020 0.5083; 0.8292 0.7510 0.5102; 0.6747 0.6689 0.7448; 0.8426 0.9251 0.7425", "Gd": "0.1546 0.4055 0.2348; 0.9896 0.4919 0.9728; 0.1415 0.7608 0.0133; 0.1538 0.7570 0.4905; 0.3352 0.9940 0.0133; 0.5061 0.2575 0.0133; 0.3453 0.0023 0.4790; 0.3248 0.1617 0.7343; 0.5113 0.4151 0.7396; 0.3456 0.6744 0.2358; 0.3325 0.4898 0.4844; 0.3345 0.6720 0.7590; 0.6714 0.0008 0.9969; 0.8287 0.4081 0.2523; 0.8186 0.7586 0.9873; 0.6762 0.6689 0.2527", "N": "0.9987 0.0014 0.1857; 0.1664 0.2182 0.1835; 0.9903 0.1699 0.4355; 0.1319 0.4128 0.4431; 0.0001 0.0116 0.6867; 0.1373 0.2599 0.6844; 0.9993 0.1771 0.9362; 0.1860 0.4026 0.9489; 0.9883 0.5265 0.1811; 0.1511 0.7637 0.2330; 0.9709 0.6515 0.4481; 0.1436 0.9409 0.4389; 0.9962 0.4994 0.7069; 0.1463 0.7602 0.7067; 0.9867 0.6685 0.9205; 0.1489 0.9366 0.9326; 0.3418 0.0006 0.2355; 0.5067 0.2387 0.2253; 0.3279 0.1989 0.4511; 0.5337 0.4089 0.4471; 0.3335 0.9724 0.6940; 0.5206 0.2325 0.6768; 0.3279 0.1695 0.9433; 0.4904 0.4322 0.9443; 0.3508 0.4798 0.2068; 0.5181 0.7788 0.1724; 0.3550 0.6794 0.4519; 0.5365 0.9036 0.4401; 0.3138 0.4911 0.6928; 0.5244 0.7522 0.6856; 0.3310 0.6606 0.9834; 0.5032 0.8937 0.9214; 0.6786 0.0014 0.2109; 0.8344 0.2265 0.1784; 0.6768 0.1597 0.4463; 0.8325 0.4102 0.4638; 0.6740 0.9979 0.6894; 0.8328 0.2490 0.6894; 0.6778 0.1731 0.9211; 0.7987 0.4021 0.9322; 0.6483 0.4887 0.1784; 0.8537 0.7685 0.1970; 0.6746 0.6634 0.4601; 0.8418 0.9160 0.4481; 0.6928 0.5132 0.6873; 0.8339 0.7586 0.6957; 0.6440 0.6520 0.9291; 0.8553 0.9356 0.9221"}}, "run_times": ["one phase's search with PET-MAD, and its r²SCAN+rVV10 relaxations in our DFT code, 2 runs (96 atoms): 214 to 396 s each on 4 vCPUs (AMD EPYC).", "one phase's r²SCAN+rVV10 relaxations in our DFT code as a clamped film, with starts and steps from PET-MAD (96 atoms): 172 s on 8 vCPUs (Intel Xeon).", "one route's r²SCAN+rVV10 relaxations and elastic bands in our DFT code, with starts and steps from PET-MAD (96 atoms): 1,202 s on 8 vCPUs (AMD EPYC 9755).", "r²SCAN+rVV10 single points in our DFT code, with a search for lower electronic states and Bader charges (96 atoms): 905 s on 8 vCPUs (Intel Xeon 6975P-C).", "the phases, bands and saddle relaxed again in r²SCAN, in our DFT code, with steps from PET-MAD (96 atoms): 822 s on 8 vCPUs (AMD EPYC 9755).", "r²SCAN single points in our DFT code, with a search for lower electronic states (96 atoms): 294 s on 8 vCPUs (AMD EPYC 9755).", "the phases, bands and saddle relaxed again in PBEsol, in our DFT code, with steps from PET-MAD (96 atoms): 487 s on 8 vCPUs (AMD EPYC 9755).", "PBEsol single points in our DFT code, with a search for lower electronic states (96 atoms): 248 s on 8 vCPUs (AMD EPYC 9755).", "the phases, bands and saddle relaxed again in LDA, in our DFT code, with steps from PET-MAD (96 atoms): 675 s on 8 vCPUs (AMD EPYC 9755).", "LDA single points in our DFT code, with a search for lower electronic states (96 atoms): 230 s on 8 vCPUs (AMD EPYC 9755).", "HSE06 single points in our DFT code, with a search for lower electronic states (96 atoms): 35 s on one H100."]}